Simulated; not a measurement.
{"material": "MoNi3", "structure_type": "space group Pmmn", "space_group": "Pmmn (59)", "method": "Plane-wave PAW DFT, on a perfect, fully ordered crystal. r²SCAN, PBEsol and RPBE each relaxed it at 0 K within its space group, and searched its primitive cell for a lower electronic or magnetic state. Each keeps its own lattice. The main method is r²SCAN, whose lattice and moments any further method takes, with no such search. Spin–orbit coupling is left out unless it's named. Each film or square line is a flawless single crystal at 295 K, with the bulk's bands, and with walls that are assumed to scatter every electron diffusely. Grain boundaries, liners, surface states and confinement are left out, so the narrowest widths only show that model's limit. It's solved in the relaxation-time approximation, in which each state takes the transport time of the nearest patch of the Fermi surface in the bulk's full Boltzmann solution for scattering by phonons. A mean is over 192 evenly spread orientations, as for long grains in series.", "lab_check": "This model passed its lab check on elemental metals' films. With diffuse faces the main method differed from 16 measured rises in resistivity of thin single-crystal films, of 6 elemental metals and nearly all from one laboratory, by 39% on average (12 too low), where our limit for passing is 50%, and gave about half of the one magnet's. It differed from 12 less certain values by a factor of 1.5 on average. An earlier study of this model missed a stricter limit on more films. Lines are unchecked. No compound has a firm check.", "conventional_cell_by_method": {"r²SCAN": {"a_A": 4.1975, "b_A": 4.9759, "c_A": 4.4196}, "PBEsol": {"a_A": 4.1782, "b_A": 4.9678, "c_A": 4.4061}, "RPBE": {"a_A": 4.2665, "b_A": 5.0722, "c_A": 4.4976}}, "primitive_cell_in_r²SCAN": {"vectors_A": [[4.1975, 0.0, 0.0], [0.0, 4.9759, 0.0], [0.0, 0.0, 4.4196]], "fractional_sites": [["Mo", 0.0, 0.0, 0.1544], ["Mo", 0.5, 0.5, 0.8456], ["Ni", 0.0, 0.5, 0.1666], ["Ni", 0.5, 0.0, 0.8334], ["Ni", 0.0, 0.7487, 0.6595], ["Ni", 0.0, 0.2513, 0.6595], ["Ni", 0.5, 0.2487, 0.3405], ["Ni", 0.5, 0.7513, 0.3405]]}, "largest_difference_from_a_fuller_solution_on_the_Cartesian_axes_at_5_to_20_nm_percent": {"r²SCAN": 4.7, "PBEsol": 4.9, "RPBE": 5.0, "r²SCAN with spin–orbit coupling": 4.6}, "widths_nm": [2, 3, 4, 5, 7, 10, 15, 20, 30, 50], "mean_resistivity_uohm_cm": {"r²SCAN": {"bulk": 37.2, "film": [90.7, 73.8, 64.9, 59.3, 52.9, 47.9, 44.1, 42.3, 40.5, 39.1], "line": [147.0, 110.0, 91.9, 80.7, 67.8, 58.2, 50.8, 47.2, 43.6, 41.0]}, "PBEsol": {"bulk": 36.6, "film": [88.7, 72.2, 63.5, 58.2, 51.8, 47.0, 43.3, 41.5, 39.7, 38.4], "line": [144.0, 108.0, 89.9, 79.0, 66.4, 57.0, 49.8, 46.3, 42.8, 40.2]}, "RPBE": {"bulk": 41.3, "film": [96.4, 78.9, 69.7, 64.0, 57.3, 52.3, 48.4, 46.5, 44.6, 43.3], "line": [154.0, 116.0, 97.2, 85.7, 72.5, 62.7, 55.1, 51.5, 47.9, 45.2]}, "r²SCAN with spin–orbit coupling": {"bulk": 39.0, "film": [93.9, 76.5, 67.4, 61.7, 55.1, 50.0, 46.1, 44.2, 42.3, 40.9], "line": [151.0, 114.0, 94.9, 83.5, 70.3, 60.5, 52.9, 49.2, 45.6, 42.8]}}, "least_and_most_of_the_orientations_tried_in_r²SCAN_uohm_cm": {"film": {"5 nm": [12.9, 117.0], "10 nm": [11.4, 85.9], "20 nm": [10.7, 70.5]}, "line": {"5 nm": [15.9, 144.0], "10 nm": [12.9, 98.9], "20 nm": [11.4, 76.9]}}, "by_top_face_in_r²SCAN_uohm_cm": {"(001), with the current along [100]": {"film": {"5 nm": 55.6, "10 nm": 50.1, "20 nm": 47.1}, "line": {"5 nm": 97.9, "10 nm": 69.3, "20 nm": 55.7}}, "(001), with the current at right angles to [100]": {"film": {"5 nm": 12.9, "10 nm": 11.4, "20 nm": 10.7}, "line": {"5 nm": 15.9, "10 nm": 12.9, "20 nm": 11.4}}, "(100), with the current along [001]": {"film": {"5 nm": 78.0, "10 nm": 68.1, "20 nm": 62.8}, "line": {"5 nm": 142.0, "10 nm": 97.2, "20 nm": 75.8}}, "(100), with the current at right angles to [001]": {"film": {"5 nm": 12.9, "10 nm": 11.5, "20 nm": 10.7}, "line": {"5 nm": 15.9, "10 nm": 12.9, "20 nm": 11.4}}, "(010), with the current along [100]": {"film": {"5 nm": 84.9, "10 nm": 63.1, "20 nm": 52.7}, "line": {"5 nm": 98.0, "10 nm": 69.3, "20 nm": 55.7}}, "(010), with the current at right angles to [100]": {"film": {"5 nm": 117.0, "10 nm": 85.9, "20 nm": 70.5}, "line": {"5 nm": 142.0, "10 nm": 97.2, "20 nm": 75.8}}, "(110), with the current along [001]": {"film": {"5 nm": 100.0, "10 nm": 77.7, "20 nm": 66.9}, "line": {"5 nm": 144.0, "10 nm": 98.9, "20 nm": 76.9}}, "(110), with the current at right angles to [001]": {"film": {"5 nm": 35.3, "10 nm": 29.8, "20 nm": 26.9}, "line": {"5 nm": 40.7, "10 nm": 32.7, "20 nm": 28.4}}, "(101), with the current along [010]": {"film": {"5 nm": 13.3, "10 nm": 11.6, "20 nm": 10.8}, "line": {"5 nm": 16.1, "10 nm": 13.0, "20 nm": 11.5}}, "(101), with the current at right angles to [010]": {"film": {"5 nm": 72.6, "10 nm": 61.7, "20 nm": 56.2}, "line": {"5 nm": 121.0, "10 nm": 84.6, "20 nm": 66.8}}, "(011), with the current along [100]": {"film": {"5 nm": 72.6, "10 nm": 57.4, "20 nm": 50.2}, "line": {"5 nm": 100.0, "10 nm": 70.9, "20 nm": 56.7}}, "(011), with the current at right angles to [100]": {"film": {"5 nm": 49.2, "10 nm": 40.2, "20 nm": 35.4}, "line": {"5 nm": 59.3, "10 nm": 45.2, "20 nm": 38.0}}, "(111), with the current along [10-1]": {"film": {"5 nm": 78.8, "10 nm": 64.9, "20 nm": 57.7}, "line": {"5 nm": 121.0, "10 nm": 84.8, "20 nm": 66.9}}, "(111), with the current at right angles to [10-1]": {"film": {"5 nm": 29.6, "10 nm": 25.5, "20 nm": 23.2}, "line": {"5 nm": 37.8, "10 nm": 29.3, "20 nm": 25.0}}}, "mean_resistivity_of_a_10_nm_line": {"range_across_methods_as_percent_of_their_mean": 9.5, "over_copper's_in_the_same_functional": {"r²SCAN": 7.16, "PBEsol": 7.1, "RPBE": 7.22, "r²SCAN with spin–orbit coupling": 7.44}}, "mean_resistivity_of_a_5_nm_line": {"range_across_methods_as_percent_of_their_mean": 8.2, "over_copper's_in_the_same_functional": {"r²SCAN": 5.56, "PBEsol": 5.5, "RPBE": 5.55, "r²SCAN with spin–orbit coupling": 5.75}}, "run_times": ["r²SCAN relaxation of the crystal, with a search for lower electronic states, in the DFT code (8 atoms): 155 s on 32 vCPUs (AMD EPYC 9755).", "PBEsol relaxation of the crystal, with a search for lower electronic states, in the DFT code (8 atoms): 112 s on 32 vCPUs (Intel Xeon).", "RPBE relaxation of the crystal, with a search for lower electronic states, in the DFT code (8 atoms): 129 s on 32 vCPUs (Intel Xeon).", "r²SCAN phonons and phonon-limited resistivity, in the DFT code (8 atoms): 133 s on one H100.", "PBEsol phonons and phonon-limited resistivity, in the DFT code (8 atoms): 119 s on one H100.", "RPBE phonons and phonon-limited resistivity, in the DFT code (8 atoms): 100 s on one H100.", "r²SCAN with spin–orbit coupling phonons and phonon-limited resistivity, in the DFT code (8 atoms): 566 s on one H100."]}